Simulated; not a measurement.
{"formula": "Sr3Ag2Bi4", "space_group": "C2/m", "property": "plasma frequency and Fermi velocity", "method": {"name": "r²SCAN+rVV10", "program": "The DFT code and BoltzTraP2 26.3.1", "known_error": "In our tests on 28 metals, its plasma frequencies missed the measured ones by 13% in the median and were mostly too high, most of all in the magnets Fe and FeSn, at 1.7 and 2.6 times the measured."}, "notes": ["The sums over the Fermi surface are at 300 K, without spin–orbit coupling. The plasma frequency is Drude's, unscreened. All electrons are taken to have one mean free path λ, which isn't calculated. Correlations that make electrons heavier are left out."], "caution": "Some of these results are doubtful; see the notes after them.", "structure": {"cell": {"a": 12.883, "b": 4.785, "c": 9.503, "beta": 107.19}, "sites": [["Sr", "2a", 0, 0, 0], ["Sr", "4i", 0.3753, 0, 0.3096], ["Ag", "4i", 0.2891, 0, 0.6044], ["Bi", "4i", 0.0797, 0, 0.3755], ["Bi", "4i", 0.2941, 0, 0.9161]], "relaxed_in": "r²SCAN+rVV10", "starting_structure": "a calculated one from the Alexandria database"}, "values": {"plasma_frequency_eV": 1.52, "rms_fermi_velocity_1e5_m_per_s": 5.37, "resistivity_times_mean_free_path_1e-16_ohm_m2": 126, "lowest_plasma_frequency_eV": 0.53, "highest_plasma_frequency_eV": 2.28, "resistivity_times_mean_free_path_along_best_axis_1e-16_ohm_m2": 59.7, "resistivity_times_mean_free_path_along_worst_axis_1e-16_ohm_m2": 727}, "ground_state": {"method": "r²SCAN+rVV10", "program": "dft", "energy_above_hull_meV_per_atom": 72, "magnetic_order": "none"}, "notes_on_the_results": {"notes": ["The plasma frequency is 2.28 eV at 19° from [10−1], 1.20 along b and 0.53 along [101], with a root mean square of 1.52. On their own k-mesh, these sums have 0.095 states per eV and atom at the Fermi level.", "The resistivity times λ is 59.7 × 10⁻¹⁶ Ω m² at 18° from [10−1], 175 along b and 727 along [101], with a harmonic mean of 126.", "These figures aren't quite converged: between the two densest k-meshes that were used, the lowest, the middle and the highest plasma frequency differ by 0.01, 0.06 and 0.15 eV, and their root mean square by 6%.", "A check of the slopes at some points suggests that the interpolation makes the plasma frequency about 4% too low.", "The remaining notes are on the crystal's structure and ground state.", "The ground state's bands, in r²SCAN+rVV10, touch or overlap only slightly, and that functional can close a real gap."]}, "run_times": {"this_property": ["r²SCAN+rVV10 single point with band energies, 20 runs (9 atoms, 180 k-points): from 15 s (bands at 82 k-points) to 60 s (bands at 1,626 k-points) on 16 vCPUs (AMD EPYC), summing to 13 min.", "BoltzTraP2, band interpolation and Boltzmann transport, 4 runs (9 atoms): from 2 s (4 bands, 82 irreducible k-points) to 10 s (5 bands, 1,675 irreducible k-points) on 4 vCPUs (AMD EPYC), summing to 19 s.", "BoltzTraP2, band interpolation and Boltzmann transport, 2 runs (9 atoms, 5 bands): 46 s (4,730 irreducible k-points) and 7.9 min (13,002 irreducible k-points) on 32 vCPUs.", "Together these used 8.1 vCPU-hours."]}}